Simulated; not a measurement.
{"formula": "Ta2GeC", "space_group": "R3m", "property": "optical response and colour of a metal", "method": {"name": "r²SCAN", "program": "dft", "known_error": "In our tests on 21 metals, its reflectance near 633 nm missed the measured one by 4 percentage points in the median, but by 19 to 28 in copper, TiN and AuAl₂, and in an earlier test by 38 in VN."}, "notes": ["The spectrum is that of independent particles, without local fields or spin–orbit coupling. The free electrons' damping isn't calculated, but taken as 0.1 eV. The transitions between bands are smeared by 0.1 eV, and their lifetimes, which would smooth peaks and dips, are left out.", "A reflectance is a flat surface's at normal incidence, and the colour is that of its mirror reflection in daylight. They and ε are means over polarisations. The film is free-standing and has that mean ε, and the sunlight is AM1.5G. The sphere is far smaller than the wavelength, and a value for a range is a mean over photon energy. The dip is the lowest clear local minimum from 390 to 750 nm, and its place is only rough.", "The lowest plasmon is taken as the first energy at which ε₁ rises through zero with an ε₂ under 2, or under 5 if that zero is sharp. The strongest peak of energy loss can lie far higher. Over 8 eV ε₁ often grazes zero, so the plasmon can be many eV wide, and another zero could have counted. Its energy hasn't been tested against measurement."], "caution": "The crystal's structure or ground state is in some doubt; see the notes after the results.", "values": {"unscreened_plasma_energy_of_free_electrons_eV": 4.71, "least_unscreened_plasma_energy_over_polarisations_eV": 4.41, "polarisation_of_plasmon_and_onset": "along c", "lowest_plasmon_eV": 21.48, "interband_onset_eV": null, "reflectance_percent": {"450 nm": 46, "550 nm": 49, "633 nm": 55, "650 nm": 56}, "permittivity_at_633_nm": {"ε1": -0.64, "ε2": 22}, "dip_in_reflectance": {"wavelength_nm": 460, "reflectance_percent": 46}, "interband_ε2": {"0.5 eV": 56, "0.75 eV": 36, "1 eV": 28, "1.25 eV": 31, "1.5 eV": 27, "2 eV": 20, "3 eV": 19, "5 eV": 11}, "plasmonic_quality_−ε1/ε2_at_633_nm": 0.03, "colour_CIELAB": {"L*": 76, "a*": 3, "b*": 3, "C*": 4}, "sunlight_absorbed_by_an_opaque_piece_percent": 43, "daylight_through_a_10_nm_film_percent": 25, "width_of_hyperbolic_range_eV": 0.0, "absorption_of_a_small_sphere_in_water_um2_per_um3": {"400 to 700 nm": 13, "700 to 1350 nm": 4.8}, "mean_interband_ε2_from_800_to_2500_nm": 33}, "structure": {"cell": {"a": 3.227, "c": 18.747}, "sites": [["Ta", "3a", 0, 0, 0], ["Ta", "3a", 0, 0, 0.2074], ["Ge", "3a", 0, 0, 0.4367], ["C", "3a", 0, 0, 0.6055]], "relaxed_in": "r²SCAN", "starting_structure": "a calculated one from the Alexandria database"}, "ground_state": {"method": "r²SCAN", "program": "dft", "energy_above_hull_meV_per_atom": 32, "magnetic_order": "none"}, "notes_on_the_results": {"notes": ["The free electrons' plasma energy is 4.71 eV (4.4 across c and 5.3 along c). The plasmon is given for light polarised along c, where the crystal conducts best. That polarisation's ε₁ first rises through zero at 1.99 eV, but with an ε₂ of 19 that is too damped to count as a plasmon. The lowest zero that is sharp, or has little loss, is the plasmon at 21.48 eV.", "Up to 8 eV, the mean ε₂ of the transitions between bands has a local peak of 61 at 0.4 eV. For light polarised along c, the ε₂ of the transitions between bands is already over 1 at 0.3 eV, the lowest energy that is looked at, so no onset is given. A clear window, in which it stays under 1 just above the plasmon, is looked for only where the plasmon lies under 5 eV.", "At 633 nm, depending on the polarisation, it reflects 57% across c and 53% along c, a contrast of 3 points by the unrounded values.", "The absorption of a small sphere of it in water has no strong, clear peak between 0.5 and 5 eV, but rises to 42 μm² per μm³ by 5 eV. The sphere's plasmon needs ε₁ near −3.5 and a small ε₂.", "From 0.83 eV to 1.90 eV, ε₁ is negative for one polarisation and positive for another, and that is the widest of several such stretches. But to count as hyperbolic it has to be larger in size than ε₂ in both, and no such range is 0.05 eV wide. Within that stretch it comes nearest at 1.00 eV, where ε is 11 + 33i across c and −20 + 26i along c.", "The remaining notes are on the crystal's structure and ground state.", "Another structure of this formula, one built by analogy with a form of Nb₂GeC, in space group P6_3/mmc, lies 30 meV per atom below the crystal."]}, "run_times": {"this_property": ["r²SCAN single point with independent-particle optics (4 atoms, 1,323 k-points, 52 bands, k·p interpolation between the k-points): 51 s on 4 vCPUs (Intel Xeon)."]}}